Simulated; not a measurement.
{"formula": "SrCaNi", "space_group": "P2_1/m", "property": "plasma frequency and Fermi velocity", "method": {"name": "r²SCAN+rVV10", "program": "The DFT code and BoltzTraP2 26.3.1", "known_error": "In our tests on 28 metals, its plasma frequencies missed the measured ones by 13% in the median and were mostly too high, most of all in the magnets Fe and FeSn, at 1.7 and 2.6 times the measured."}, "notes": ["BoltzTraP2 interpolated the bands from 8300 irreducible k-points. The sums over the Fermi surface are at 300 K, without spin–orbit coupling. The plasma frequency is Drude's, unscreened. All electrons are taken to have one mean free path λ, which isn't calculated. Correlations that make electrons heavier are left out.", "These are the figures of the magnetic order that is given, and can change much with that order."], "caution": "The crystal's structure or ground state is in some doubt; see the notes after the results.", "values": {"plasma_frequency_eV": 2.05, "rms_fermi_velocity_1e5_m_per_s": 2.63, "resistivity_times_mean_free_path_1e-16_ohm_m2": 35.6, "lowest_plasma_frequency_eV": 1.84, "highest_plasma_frequency_eV": 2.19, "resistivity_times_mean_free_path_along_best_axis_1e-16_ohm_m2": 28.8, "resistivity_times_mean_free_path_along_worst_axis_1e-16_ohm_m2": 46.7}, "structure": {"cell": {"a": 5.901, "b": 4.094, "c": 8.075, "beta": 100.32}, "sites": [["Sr", "2e", 0.205, 0.25, 0.325], ["Ca", "2e", 0.3275, 0.25, 0.851], ["Ni", "2e", 0.9034, 0.25, 0.975]], "relaxed_in": "r²SCAN+rVV10", "starting_structure": "a calculated one from the Alexandria database"}, "ground_state": {"method": "r²SCAN+rVV10", "program": "dft", "energy_above_hull_meV_per_atom": 44, "magnetic_order": "antiferromagnetic"}, "notes_on_the_results": {"notes": ["The plasma frequency is 2.19 eV at 11° from the normal to the ab plane, 2.12 along b and 1.84 at 11° from a, with a root mean square of 2.05. On their own k-mesh, these sums have 0.75 states per eV and atom at the Fermi level.", "The resistivity times λ is 28.8 × 10⁻¹⁶ Ω m² along b, 35.5 at 5° from [101] and 46.7 at 13° from [10−1], with a harmonic mean of 35.6.", "The remaining notes are on the crystal's structure and ground state.", "Only some starts reach its moments, and DFT often gives such a metal moments that the real one lacks, so this one's may not be real."]}, "run_times": {"this_property": ["r²SCAN+rVV10 single point with band energies, 29 runs (12 atoms, 240 k-points, spin-polarised): from 60 s (bands at 59 k-points) to 2.6 min (bands at 593 k-points) on 16 vCPUs (AMD EPYC), summing to 55 min.", "BoltzTraP2, band interpolation and Boltzmann transport, 5 runs (12 atoms, 16 bands): from 3 s (59 irreducible k-points) to 44 s (2,988 irreducible k-points) on 4 vCPUs, summing to 63 s.", "BoltzTraP2, band interpolation and Boltzmann transport (12 atoms, 16 bands, 8,300 irreducible k-points): 3.3 min on 32 vCPUs (AMD EPYC).", "Together these used 16 vCPU-hours."]}}